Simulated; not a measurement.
{"formula": "La5Ru2Ag2", "space_group": "Cmce", "property": "Mössbauer parameters", "of": {"nucleus": "99Ru"}, "method": {"name": "r²SCAN", "program": "dft", "known_error": "In our tests its isomer shifts missed 11 measured ones by 0.06 mm/s on average, of a range of 1.9."}, "notes": ["The parameters are for atoms at rest. Velocities are for the γ ray of 89.4 keV. The coupling is eQVzz, for the excited level's tabulated quadrupole moment Q of +231 mb (Stone, IAEA, INDC(NDS)-0833, 2021).", "The isomer shift is against Ru metal, from the density at the nucleus by a straight line that is fitted to the measured shifts of 11 sites. Four of those are complex ions, which we calculated in salts of our own choice. We haven't compared this nucleus's calculated couplings with measured ones.", "Where the asymmetry is near 1, the signs and Vzz's axis say little."], "structure": {"cell": {"a": 15.691, "b": 7.958, "c": 7.898}, "sites": [["La", "4a", 0, 0, 0], ["La", "16g", 0.1213, 0.1733, 0.3288], ["Ru", "8f", 0, 0.1438, 0.644], ["Ag", "8d", 0.2152, 0, 0]], "relaxed_in": "r²SCAN", "starting_structure": "a calculated one from the Alexandria database"}, "values": {"sites": {"Ru": {"isomer_shift_mm_per_s": 0.14, "quadrupole_coupling_mm_per_s": 0.24, "Vzz_1e21_V_per_m2": 3.05, "asymmetry": 0.95, "Vzz_axis": "along a"}}}, "ground_state": {"method": "r²SCAN", "program": "dft", "energy_above_hull_meV_per_atom": 47, "magnetic_order": "none"}, "notes_on_the_results": {"notes": ["By Löwdin's projections, Ru's d orbitals hold 7.54 electrons, and dxy + dx²−y² − (dxz + dyz)/2 − dz² is −0.03, with z along the axis of Vzz. These counts move charge from anions to cations, so they compare only between sites with like neighbours, and to about 0.03 electron. A positive imbalance makes Vzz more positive, but uneven p orbitals, which aren't counted, often outweigh it."]}, "run_times": {"this_property": ["r²SCAN single point with electric field gradients, 2 runs (18 atoms): 26 s (200 k-points) and 33 s (384 k-points) on 16 vCPUs (Intel Xeon).", "r²SCAN single point (18 atoms, 200 k-points): 54 s on 16 vCPUs (Intel Xeon).", "Together these used 30 vCPU-minutes."]}}